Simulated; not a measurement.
{"formula": "LaGeBO5", "space_group": "P3_1", "property": "piezoelectric response", "method": {"name": "r²SCAN, from the Berry phases and stresses of strained cells, the Born charges and the vibrations at Γ, at 0 K", "program": "dft", "known_error": "In our tests of r²SCAN on three crystals like wurtzite, d₃₃ was 2 to 20% from the measured one, and a soft crystal's coefficients, or those whose electrons' and atoms' parts largely cancel, can be much further off."}, "notes": ["The coefficients are the independent ones of one domain, in Voigt's notation, with x along a and y in the plane of a and b. e is for a held strain, and d for a free crystal.", "The remaining notes are on the crystal's structure and ground state.", "The gap in r²SCAN is typically 20 to 30% too narrow, by our tests."], "structure": {"cell": {"a": 7.016, "c": 6.866}, "sites": [["La", "3a", 0.0017, 0.412, 0], ["Ge", "3a", 0.4207, 0.006, 0.167], ["B", "3a", 0.0144, 0.8992, 0.9736], ["O", "3a", 0.0137, 0.0571, 0.11], ["O", "3a", 0.1394, 0.6126, 0.6728], ["O", "3a", 0.1549, 0.3479, 0.3452], ["O", "3a", 0.3266, 0.1419, 0.3257], ["O", "3a", 0.5478, 0.3897, 0.6564]], "relaxed_in": "r²SCAN", "starting_structure": "a measured one from the Crystallography Open Database"}, "values": {"largest_longitudinal_e_C_per_m2": 0.27, "largest_longitudinal_d_pC_per_N": 2.2, "largest_shear_d_pC_per_N": 4.5, "size_of_hydrostatic_d_pC_per_N": 0.8, "largest_longitudinal_g_mV_m_per_N": 21.6, "largest_thickness_coupling_k2_percent": 0.3, "largest_shear_thickness_coupling_k2_percent": 1.1, "largest_clamped_film_e31f_C_per_m2": 0.41, "largest_harvesting_figure_GPa": 1.7, "e_C_per_m2": {"e11": 0.25, "e14": 0.13, "e15": 0.01, "e22": 0.01, "e31": 0.19, "e33": -0.12}, "d_pC_per_N": {"d11": 2.1, "d14": 2.4, "d15": 0.3, "d22": 0.1, "d31": 1.0, "d33": -1.2}, "elastic_constants_GPa": {"C11": 217, "C12": 91.6, "C13": 103, "C33": 268, "C44": 64.1, "C14": -5.8, "C15": -0.5}}, "ground_state": {"method": "r²SCAN", "program": "dft", "energy_above_hull_meV_per_atom": 0, "magnetic_order": "none"}, "notes_on_the_results": {"notes": ["The longitudinal e is largest in size along (x, y, z) = (0.97, 0.00, 0.22), at +0.27 C/m². Of that, −0.22 comes from the electrons with the atoms held, and +0.49 from the atoms' shifts.", "A plate's most nearly longitudinal thickness vibration has a coupling k² of up to 0.3%, with the plate's normal along (x, y, z) = (0.98, 0.00, 0.20). Along it, the static permittivity with the cell held is 11.3, and the stiffness against stretching is 218 GPa. A shear thickness vibration's k² is up to 1.1%, with the normal along (x, y, z) = (0.03, 0.96, 0.27). Its motion is along (x, y, z) = (1.00, −0.03, 0.00), with an e of 0.26 C/m² in size and a stiffness at zero field of 60.0 GPa. The static permittivity along that normal is 11.3.", "In a film that its substrate holds in the plane, the transverse coefficient e₃₁,f, which is the charge on its faces for a stretch in the plane, is up to 0.41 C/m² in size, with the film's normal along a. With that normal, e₃₁,f is −0.41 C/m² for a stretch along (x, y, z) = (0.00, 0.91, −0.42), against −0.06 for one across that. Of the −0.41, +0.25 comes from the electrons with the atoms held, and −0.66 from the atoms' shifts. The harvesting figure e₃₁,f²/ε is up to 1.7 GPa, with the normal along (x, y, z) = (−1.00, 0.00, 0.04), where the film's relative permittivity is 11.3.", "In size, the largest longitudinal d is 2.2 pC/N, along (x, y, z) = (0.99, 0.00, 0.17). The largest voltage coefficient g of a plate with electrodes on its faces, which is d over the free crystal's permittivity, both along its normal, is 21.6 mV m/N, along (x, y, z) = (0.99, 0.00, 0.17). The largest shear coefficient of any cut is 4.5 pC/N in size, with the field along (x, y, z) = (0.00, 0.96, 0.27), and the shear in a plane that contains the field. The hydrostatic coefficient, which is the polarisation that an equal pressure on all sides gives, is 0.8 pC/N in size. For a field along the polar axis, in whichever sense gives the larger result, the least of the three principal strain coefficients is −1.0 pC/N."]}, "run_times": {"this_property": ["r²SCAN DFPT Γ-point phonons, permittivity and Born charges with their ground state (24 atoms, 4×4×4 k-mesh, further k-points of its own for the field's response): 65 s on 16 vCPUs (AMD EPYC).", "r²SCAN single point with Berry-phase polarisation (24 atoms, 4×4×4 k-mesh): 49 s on 4 vCPUs (AMD EPYC).", "r²SCAN single point with Berry-phase polarisation, 4 runs (24 atoms, 4×4×4 k-mesh): 33 to 41 s each on 16 vCPUs (AMD EPYC), summing to 2.5 min.", "Together these used 60 vCPU-minutes."]}}